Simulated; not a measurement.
{"formula": "LaIr2Zn9", "space_group": "I4_1/amd", "property": "plasma frequency and Fermi velocity", "method": {"name": "r²SCAN", "program": "The DFT code and BoltzTraP2 26.3.1", "known_error": "In our tests on 28 metals, its plasma frequencies missed the measured ones by 13% in the median and were mostly too high, most of all in the magnets Fe and FeSn, at 1.7 and 2.6 times the measured."}, "notes": ["BoltzTraP2 interpolated the bands from 2615 irreducible k-points. The sums over the Fermi surface are at 300 K, without spin–orbit coupling. The plasma frequency is Drude's, unscreened. All electrons are taken to have one mean free path λ, which isn't calculated. Correlations that make electrons heavier are left out."], "structure": {"origin_choice": 2, "cell": {"a": 10.513, "c": 6.905}, "sites": [["La", "4a", 0, 0.75, 0.125], ["Ir", "8d", 0, 0, 0.5], ["Zn", "4b", 0, 0.25, 0.375], ["Zn", "32i", 0.1228, 0.0425, 0.1846]], "relaxed_in": "r²SCAN", "starting_structure": "a calculated one from the Alexandria database"}, "values": {"plasma_frequency_eV": 3.34, "rms_fermi_velocity_1e5_m_per_s": 4.08, "resistivity_times_mean_free_path_1e-16_ohm_m2": 19.3, "lowest_plasma_frequency_eV": 3.25, "highest_plasma_frequency_eV": 3.38, "resistivity_times_mean_free_path_along_best_axis_1e-16_ohm_m2": 18.7, "resistivity_times_mean_free_path_along_worst_axis_1e-16_ohm_m2": 20.6}, "ground_state": {"method": "r²SCAN", "program": "dft", "energy_above_hull_meV_per_atom": 0, "magnetic_order": "none"}, "notes_on_the_results": {"notes": ["The plasma frequency is 3.38 eV in the ab plane and 3.25 along c, with a root mean square of 3.34. On their own k-mesh, these sums have 0.41 states per eV and atom at the Fermi level.", "The resistivity times λ is 18.7 × 10⁻¹⁶ Ω m² in the ab plane and 20.6 along c, with a harmonic mean of 19.3."]}, "run_times": {"this_property": ["r²SCAN single point with band energies, 13 runs (24 atoms, 160 k-points): from 14 s (bands at 71 k-points) to 5.0 min (bands at 943 k-points) on 16 vCPUs, summing to 26 min.", "BoltzTraP2, band interpolation and Boltzmann transport, 6 runs (24 atoms, 7 bands): from 2 s (36 irreducible k-points) to 48 s (2,615 irreducible k-points) on 4 vCPUs (AMD EPYC), summing to 68 s.", "Together these used 7.0 vCPU-hours."]}}